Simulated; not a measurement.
{"formula": "PbS", "space_group": "Fm-3m", "property": "point defect", "of": {"defect": "S vacancy"}, "method": {"name": "HSE06 supercell at one k-point, with the atoms relaxed from where r²SCAN+rVV10 left them after a search in PBEsol, and corrected for its size, with r²SCAN+rVV10's changes of energy in a larger supercell of 128 atoms", "program": "VASP 6.6.1, with our DFT code for the band gap and the permittivities, our DFT code for the step to the valence-band top, and pydefect 0.10.1 for the correction", "known_error": "Seven anion vacancies' levels were 0.5 eV from measured ones on average; those tests had no larger supercell and no relaxation in the hybrid. Any check of this hybrid's levels against measurement, here or in the notes, used r²SCAN's step from the supercell's highest filled level to the valence-band top. None was repeated with the hybrid's own step, which is used here. That step is calculated in our DFT code, and is taken to be the same in VASP."}, "notes": ["Charges from +2 to 0 were calculated, in a supercell of 54 atoms whose images lie 12.6 Å apart. There, at one mean-value k-point, away from Γ, VASP relaxed seven defect structures with PBEsol, and then, with r²SCAN+rVV10, the best at each charge that the defect held. A relaxation stops, often at its first step in the second functional, once it is predicted to gain under 4 meV more in the first or 8 meV in the second, and that gain is counted. One that runs out of steps may have up to 50 meV left. The size correction (after Kumagai and Oba) uses a static permittivity of over 200.", "The remaining notes are on the crystal's structure and ground state.", "The ground state's two gaps alone don't show whether spin–orbit coupling has inverted the bands.", "Without spin–orbit coupling, the gap in r²SCAN+rVV10 of a compound of Pb, Bi or Po can be far wider than the real one, as it is in PbTe and Bi₂Te₃.", "With spin–orbit coupling a gap in r²SCAN+rVV10 is usually too narrow, unless the bands are inverted, so it needn't be nearer the real one than the gap without."], "caution": "Some of these results are doubtful; see the notes after them.", "structure": {"cell": {"a": 5.941}, "sites": [["Pb", "4a", 0, 0, 0], ["S", "4b", 0.5, 0.5, 0.5]], "relaxed_in": "r²SCAN+rVV10", "starting_structure": "a measured one from the Crystallography Open Database"}, "values": {"host_band_gap_eV": 0.81, "stable_charges": [2, 0], "further_charges_may_be_stable": true, "transition_levels": [{"charges": "+2/0", "above_valence_band_eV": 0.72, "below_conduction_band_eV": 0.08}]}, "ground_state": {"method": "r²SCAN+rVV10", "program": "our DFT code", "energy_above_hull_meV_per_atom": 0, "magnetic_order": "none"}, "notes_on_the_results": {"notes": ["VASP then relaxed the perfect cell and three of the defect's structures in HSE06, on the same lattice but without dispersion forces. The perfect cell's atoms hardly moved. The valence-band top is the perfect cell's highest level, moved by HSE06's own step from its k-point to the true top, and the gap of 0.8 eV is HSE06's by our DFT code. These values leave out spin–orbit coupling, which narrows the ground state's gap by 0.48 eV. The step from the perfect cell's highest filled level to the valence-band top is 0.40 eV, by two HSE06 runs in our DFT code on r²SCAN+rVV10's structures: the perfect supercell at its one k-point, and the crystal's own cell on a k-mesh. Having only one k-point shifts that level, usually downwards through the exact exchange, and counting the step from it cancels that error.", "With r²SCAN+rVV10, VASP also relaxed the states that are stable or nearly so in a larger supercell, of 128 atoms whose images lie 16.8 Å apart, and corrected them likewise. That changed their energies by −0.29 eV at +2, +0.08 eV at +1 and +0.31 eV at 0. HSE06 wasn't run in that cell, and its energies at those charges are given the same changes.", "As the Fermi level rises through the gap, the defect's charge goes from +2 to 0. (+2/0) lies 0.72 eV above the valence-band top and 0.08 eV below the conduction-band bottom. It takes more than one electron at once, but there the charge +1 lies 0.05 eV higher, so near that a negative U isn't shown. No negative state was found to be stable in the gap.", "Counting from the valence-band top, the study from r²SCAN+rVV10's energies, in the same gap, has (+2/0) at 0.65 eV.", "At a charge of +2, its 6 nearest Pb (at first 2.97 Å away) move about 0.2 Å outwards. At a charge of 0, its 6 nearest Pb (at first 2.97 Å away) move about 0.05 Å inwards.", "The defect's own relaxation in HSE06 gained 0.04 eV at +2, 0.01 eV at +1 and 0.01 eV at 0.", "No run was made at a negative charge, since the search stops where PBEsol shows no level of the defect's own for more electrons, so such a state isn't ruled out."]}, "run_times": {"this_property": ["Our DFT code, r²SCAN single point, 2 runs (2 atoms): 3 s (6×6×6 k-mesh) and 3 s (9×9×9 k-mesh) on 4 vCPUs.", "Our DFT code, r²SCAN single point with band energies, 3 runs (2 atoms): from 2 s (432 k-points, bands at 12 k-points) to 4 s (7×7×7 k-mesh, bands at 4 k-points) on 4 vCPUs (AMD EPYC), summing to 10 s.", "Our DFT code, HSE06 single point with band energies (2 atoms, 7×7×7 k-mesh, bands at 1 k-point): 10 s on 16 vCPUs (AMD EPYC).", "Our DFT code, r²SCAN DFPT Γ-point phonons, permittivity and Born charges with their ground state (2 atoms, 9×9×9 k-mesh, 9×9×9 k-mesh for the density and further k-points of its own for the field's response): 24 s on 4 vCPUs (AMD EPYC).", "Our DFT code, r²SCAN DFPT Γ-point phonons with their ground state (2 atoms, 14×14×14 k-mesh): 8 s on 16 vCPUs (AMD EPYC).", "pydefect, finite-size charge corrections, 10 runs: 2 to 3 s each on 4 vCPUs (AMD EPYC), summing to 22 s.", "Our DFT code, HSE06 single point of the perfect supercell for the step to the valence-band top (54 atoms, 1 k-point): 13 s on 16 vCPUs (Intel Xeon).", "Our DFT code, HSE06 single point with band edges for the step to the valence-band top (2 atoms, 441 k-points): 5 s on 16 vCPUs (Intel Xeon).", "Its runs, timed or not, include those on the perfect crystal, and the semilocal search for the defect's structures."]}}